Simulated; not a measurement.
{"formula": "MgZn7O8", "space_group": "Cm", "property": "core-level shift in X-ray photoemission", "of": {"line": "O 1s", "reference": "IrO₂, in space group 136"}, "method": {"name": "r²SCAN without spin–orbit coupling, with a core electron taken out of one atom in a supercell of 64 atoms, and the valence electrons relaxed (ΔSCF). Our own script subtracts the reference crystal's result", "program": "VASP 6.6.1, with our DFT code and pydefect 0.10.1 for a charged supercell's images", "known_error": "In our tests on 16 lines of oxides with a gap, 11 shifts were 0.4 to 1.5 eV above the measured ones, by 1.1 on average, and the others, which were Ti's and those of the narrow-gap Bi₂O₂Se, were up to 0.8 below them."}, "notes": ["The hole leaves the supercell charged. The screening part includes a correction of +0.56 eV for its periodic images, with the electrons' permittivity of 4.0 to 4.1 that our DFT code gives in r²SCAN.", "Counted from the valence band's top, as the known error's measurements of such crystals are too, a shift tells as much of that top as of the atom's charge. Counted from the Fermi level, as most spectra are, the line would lie higher by up to that top's real distance from the conduction band. The top is r²SCAN's, whose error differs between kinds of state, so a small shift between two crystals with unlike tops may be the functional's.", "The sites of O are numbered as the structure lists them, and a value without a site is the mean over its atoms.", "A positive shift is a higher binding energy than the reference's. The initial-state part is from the level's depth in the ground state, and the screening part is positive where the hole is screened less well than in the reference. Satellites, vibrations and surfaces are left out.", "The level's depth is from the crystal's own cell, and the screening part from two runs of the supercell with the same settings, with the hole and without. There the hole's atom is a species of its own, and the others may have softer PAW files.", "The reference was calculated at its measured structure.", "The remaining notes are on the crystal's structure and ground state.", "The gap of an oxide of Zn, Cd, In or tetravalent Sn in r²SCAN is often half the real one."], "values": {"binding_energy_from_the_valence_band_top_eV": 528.9, "binding_energy_shift_eV": -1.1, "initial_state_part_eV": -2.67, "screening_part_eV": 1.57, "binding_energy_from_the_valence_band_top_by_site_eV": {"O1": 528.88, "O2": 528.91, "O3": 528.9, "O4": 528.88, "O5": 528.89, "O6": 528.91}, "binding_energy_shift_by_site_eV": {"O1": -1.12, "O2": -1.09, "O3": -1.1, "O4": -1.12, "O5": -1.11, "O6": -1.09}, "initial_state_part_by_site_eV": {"O1": -2.77, "O2": -2.56, "O3": -2.57, "O4": -2.79, "O5": -2.78, "O6": -2.57}, "screening_part_by_site_eV": {"O1": 1.65, "O2": 1.47, "O3": 1.47, "O4": 1.67, "O5": 1.67, "O6": 1.48}, "counted_from": "the valence band's top", "reference_counted_from": "the Fermi level"}, "structure": {"cell": {"a": 10.398, "b": 6.478, "c": 7.649, "beta": 132.82}, "sites": [["Mg", "2a", 0, 0, 0], ["Zn", "2a", 0.0854, 0, 0.6678], ["Zn", "2a", 0.5023, 0, 0.0019], ["Zn", "2a", 0.5832, 0, 0.6656], ["Zn", "4b", 0.2499, 0.2514, 0.4994], ["Zn", "4b", 0.3349, 0.2482, 0.167], ["O", "2a", 0.1894, 0, 0.9999], ["O", "2a", 0.2754, 0, 0.6672], ["O", "2a", 0.6926, 0, 0.0006], ["O", "2a", 0.775, 0, 0.6682], ["O", "4b", 0.0245, 0.2493, 0.166], ["O", "4b", 0.441, 0.2505, 0.5001]], "relaxed_in": "r²SCAN", "starting_structure": "an ordered model of a disordered alloy, made by putting other elements into a structure from the Materials Project or the Crystallography Open Database and relaxing it with the learned potential PET-OMat"}, "ground_state": {"method": "r²SCAN", "program": "our DFT code", "energy_above_hull_meV_per_atom": 12, "magnetic_order": "none"}, "run_times": {"this_property": ["Our DFT code, r²SCAN DFPT permittivity and Born charges with their ground state (16 atoms, 100 k-points, further k-points of its own for the field's response): 2.1 min on 16 vCPUs (AMD EPYC).", "pydefect, image-charge correction: 2 s on 4 vCPUs (Intel Xeon).", "Its runs, timed or not, include those on its reference."]}}